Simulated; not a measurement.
{"formula": "KPbGaF6", "space_group": "P312", "property": "refractive index and optical absorption", "method": {"name": "r²SCAN by independent particles, moved to HSE06's gap, without excitons, local fields, phonons or spin–orbit coupling", "program": "dft", "known_error": "In our tests on 54 crystals with direct gaps over 1.2 eV, it missed the refractive index measured below the gap by 3% on average, while Abbe numbers were about a quarter too high, and absorption near the edge was often only half the measured."}, "notes": ["If p, d or f levels of Pb form a band edge, spin–orbit coupling mixes them, which can shrink the spread between polarisations.", "The onsets share the error of HSE06's gap. In our tests on ten halides of Tl or Pb, HSE06 without spin–orbit coupling missed the measured gap by 0.3 eV on average, either way.", "In our tests on five halides of Tl or Pb, HSE06's gap with the coupling was 0.4 to 1.0 eV narrower than the measured one.", "The remaining notes are on the crystal's structure and ground state.", "Without spin–orbit coupling, the gap in r²SCAN of a halide of Tl or Pb is typically about 10% too narrow.", "With spin–orbit coupling a gap in r²SCAN is usually too narrow, so it needn't be nearer the real one than the gap without."], "caution": "Some of these results are doubtful; see the notes after them.", "values": {"refractive_index_at_long_wavelengths": 1.51, "electronic_permittivity": 2.28, "refractive_index_at_589_nm": 1.53, "refractive_index_at_589_nm_by_polarisation": {"across c": 1.54, "along c": 1.5}, "birefringence_at_long_wavelengths": 0.039, "birefringence_at_589_nm": 0.04, "abbe_number": 46, "onset_of_direct_absorption_at_1_per_μm_eV": 6.0, "onset_above_band_gap_eV": 0.3, "onset_of_direct_absorption_at_10_per_μm_eV": 6.08, "direct_absorption_at_589_nm_per_μm": 0, "efficiency_of_an_ideal_solar_cell_0.5_μm_thick_by_direct_absorption_percent": 0.0}, "structure": {"cell": {"a": 5.933, "c": 5.23}, "sites": [["K", "1a", 0, 0, 0], ["Pb", "1d", "1/3", "2/3", 0.5], ["Ga", "1f", "2/3", "1/3", 0.5], ["F", "6l", 0.403, 0.0665, 0.7055]], "relaxed_in": "r²SCAN", "starting_structure": "a calculated one from the Alexandria database"}, "ground_state": {"method": "r²SCAN", "program": "dft", "energy_above_hull_meV_per_atom": 65, "magnetic_order": "none"}, "notes_on_the_results": {"notes": ["Every transition is moved up by 0.97 eV, which makes the least direct gap 6.00 eV, as in HSE06. The band gap in HSE06 is 5.71 eV, and without phonons nothing is absorbed between the two.", "The transition across r²SCAN's least direct gap, at A, is allowed: its Kane energy 2|p|²/m is 1.13 eV, as a mean over polarisations (0.00 across c and 3.4 along c).", "Some polarisation reaches 1 per μm at 6.00 eV, and at 6.86 eV all of them do, a spread of 0.86 eV. By axis, it is first reached at 6.86 eV across c and 6.00 eV along c.", "Up to 13 eV, the mean ε₂, smoothed by 0.1 eV, has 5 peaks, of which the lowest in energy and the most prominent are 1.0 at 6.2 eV, 2.2 at 7.3 eV, 2.3 at 8.3 eV and 1.7 at 9.5 eV.", "Spin–orbit coupling, which is left out, narrows the least direct gap by 0.31 eV, and may move the onsets by as much."]}, "run_times": {"this_property": ["HSE06 single point with band energies (9 atoms, 4×4×4 k-mesh, bands at 1 k-point): 13 s on 16 vCPUs (Intel Xeon).", "r²SCAN single point with independent-particle optics (9 atoms, 150 k-points, 72 bands, k·p interpolation between the k-points): 31 s on 4 vCPUs (Intel Xeon).", "r²SCAN single point with independent-particle optics (9 atoms, 150 k-points, 1 k-point for the optics, 20 empty bands): 16 s on 4 vCPUs (Intel Xeon).", "Together these used 6.6 vCPU-minutes."]}}